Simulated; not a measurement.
{"fragment": "CH3CHOH", "formula": "C2H5O", "covered_by": "hfac*, 2 in the cell, or 1.3 a nm²", "abbreviations": {"hfac": "hexafluoroacetylacetonate, C5HO2F6"}, "face": "Rh(111)", "about": "Part of a network of reactions for the thermal atomic layer deposition of Rh on itself. The slab was cut from the crystal at rev-vdW-DF2's lattice (a = 3.811 Å), and is 6.6 Å thick, with its lowest 50% of atoms held. In rev-vdW-DF2's tests of this slab with Cl, CO and an adatom, a finer k-mesh than the energies' moved an energy of adsorption by up to 0.01 eV (0.6%), a wider cell (where the site was the same) by 0.04 eV (2.1%), and more held layers by 0.06 eV (3.0%), where the percentages are of those energies' mean size. The clean slab has no moment in rev-vdW-DF2, but r²SCAN+rVV10 has a magnetic state that is 3 meV an atom lower, which isn't used.", "method": "Plane-wave PAW DFT in our DFT code. rev-vdW-DF2 made the structures and vibrations, from starts that learned potentials proposed, and r²SCAN+rVV10, optB88-vdW and RPBE are single points on those structures. optB88-vdW is close kin to rev-vdW-DF2, so their agreement shows little. RPBE has no dispersion, so it binds large fragments too weakly, to the slab and to each other. A star marks what is adsorbed. Energies are electronic, with no zero-point energy unless they say so. PET-MAD ran with D3 dispersion. The slab is Rh100, with its lowest 50 atoms held, in a cell of 1.57 nm² by 25 Å, with a dipole correction. Its k-mesh is 2×2 shifted for structures and 3×3 for energies, which are extrapolated from a Gaussian smearing of 0.2 eV. Each energy had a search for lower electronic states. rev-vdW-DF2's also tested for a magnet, and the other methods have spin only where it found one. In a bond or a structure the slab's atoms are marked (s) and the layer's (l), and z is from the slab's highest atom under the layer alone. Atoms count as bonded within 1.22 times the sum of their covalent radii plus 0.1 Å, and hollows of different stacking aren't told apart. Wavenumbers are with the slab held still, so by the reduced mass the stretch of a bond to one of its atoms is too low, by up to about half where that atom is much the lighter. The layer is held still too, so the stretch of a heavy atom's bond to one of its light atoms can be several times too low. The layer's copies are spectators, and whatever the equation names is added to them. Every structure has that same count, which stay whole on the slab but are arranged anew, and its energy is taken against the layer alone, as its own search arranged it, which needn't be the lowest way. What is added can squeeze the spectators into the rest of a small cell, which can cost more than on a wide face at this coverage. Only a metal atom that is added, bare or in a complex, may bond to spectators, and not if one of its ligands is their like. Any other bond to one counts as another species, and so as another step. Whether such a layer would form, or last at a process's temperature, isn't tested here.", "the_layer_alone_in_rev-vdW-DF2": {"copies_by_their_bonds": {"C to 1 Rh (×3); O to 1 Rh; O to 2 Rh": 2}}, "known_errors": ["Against 9 binding energies of H, O and small molecules on Ru, Rh and Ir, derived from measurements, the mean absolute error was 0.33 eV (29% of the mean size) in rev-vdW-DF2, 0.49 (43%) in r²SCAN+rVV10, 0.33 (29%) in optB88-vdW and 0.29 (25%) in RPBE. In rev-vdW-DF2, all of them were too strong. RPBE's error is mostly that of NH₃ and two alkanes, which it binds too weakly or not at all. In rev-vdW-DF2, 7 differences between them of over 0.2 eV (0.61 on average) were 25% off, and 100% had the right sign. So rev-vdW-DF2 missed our pass mark (0.2 eV and 25%, with differences under 50% off and 85% right in sign). Trends between faces are barely tested. No measured case had a halogen, a precursor or a large ligand, or was on Mo or a compound.", "That check is of clean faces. Among spectators only two values were checked, water's binding among O on Ru and CO's barrier to burning among O on Rh (with 0.44 of a layer, against the measured 0.5), and the mean absolute error was 0.18 eV (20% of the mean size) in rev-vdW-DF2, 0.33 (37%) in r²SCAN+rVV10, 0.18 (21%) in optB88-vdW and 0.27 (30%) in RPBE. These are too few for a pass.", "A lower arrangement may exist. A fragment that is no step's reactant has seldom had such a start.", "Of 161 random states and tops on covered faces, a search twice as long from another seed found one lower by over 0.1 eV for 29 (18%), by 1.12 eV at most, and only a higher one for 25. It found one for 1 of the 2 that had none.", "In 14 random cases with no spin in the narrower cells, VASP's r²SCAN+rVV10 gave the saddles' heights over their two ends within 0.008 eV of this program's on average (1.0% of their mean size), and 0.04 eV at worst."], "search": "The learned potential PET-MAD relaxed 73 starts, and then 32 changes to the lowest. Some were set aside, as it bonded to a spectator (10 starts). Another learned potential relaxed the lowest again. DFT relaxed 4 of the proposed structures.", "reaction": "2 CH4(g) + H2O(g) → CH3CHOH* + 2.5 H2(g)", "its_energy_eV": {"covered": {"rev-vdW-DF2": 1.0, "r²SCAN+rVV10": 1.0, "optB88-vdW": 0.89, "RPBE": 2.31, "range": "1.42 eV, 109% of their mean size (0.11 eV without RPBE)", "signs": "agree"}, "clean": {"rev-vdW-DF2": 1.3, "r²SCAN+rVV10": 1.3, "optB88-vdW": 1.25, "RPBE": 2.47}}, "rise_from_the_clean_face_eV": {"rev-vdW-DF2": -0.29, "r²SCAN+rVV10": -0.3, "optB88-vdW": -0.36, "RPBE": -0.16, "range": "0.20 eV, 72% of their mean size (0.07 eV without RPBE)", "signs": "agree"}, "in_rev-vdW-DF2": {"bonded": "C to 1 Rh; O to 1 Rh", "bonded_on_the_clean_face": "C to 1 Rh; O to 1 Rh", "bonds_to_the_slab_Å": {"C5–Rh(s)": [2.1], "O7–Rh(s)": [2.17]}, "own_bonds_Å": {"C1–H2": 1.1, "C1–H3": 1.1, "C1–H4": 1.1, "C1–C5": 1.51, "C5–H6": 1.1, "C5–O7": 1.47, "O7–H8": 0.98}, "bader_charge_e": 0.04, "bader_charges_e": {"C1": 0.03, "H2": 0.03, "H3": 0.01, "H4": 0.03, "C5": 0.29, "H6": 0.05, "O7": -1.0, "H8": 0.6}, "work_function_eV": {"the_layer_alone": 5.93, "with_it": 5.56}, "wavenumbers_cm-1": "69 110 146 218 239 313 428 485 651 762 893 979 1016 1061 1175 1302 1347 1394 1409 2889 2941 2979 3010 3489", "to_the_nearest_spectators_Å": ["H8–O(l) 2.27", "H8–F(l) 2.57"], "structure_Å": "C1 0.00 0.00 2.71; H2 -0.44 -1.01 2.70; H3 1.02 -0.07 2.30; H4 0.09 0.34 3.76; C5 -0.86 0.96 1.92; H6 -1.86 1.09 2.35; O7 -0.18 2.26 1.91; H8 -0.78 2.99 2.19; Rh(s) -1.17 0.35 -0.06; Rh(s) 0.19 2.64 -0.20; O(l) -0.90 5.22 1.81; F(l) -3.30 3.29 2.61"}, "notes": ["Some of the clean face's values are from a cell of another width."], "run_times": ["a search for a fragment's layers with the learned potential PET-MAD (184 atoms): 4,902 s on 16 vCPUs (AMD EPYC).", "anneals by molecular dynamics, and relaxations with a learned potential, and not DFT (128 atoms): 99 s on one shared H100.", "relaxations with a learned potential, and not DFT, 2 runs (128 to 136 atoms): 2 to 3 s each on one shared H100.", "rev-vdW-DF2 relaxation of a slab in our DFT code, 8 runs (128 to 136 atoms): 205 to 732 s each on 16 vCPUs (AMD EPYC, Intel Xeon).", "rev-vdW-DF2 single point on a slab in our DFT code, with a search for lower electronic states, 4 runs (128 to 136 atoms): 104 to 2,424 s each on 16 vCPUs (AMD EPYC, Intel Xeon).", "a search for a fragment's poses with the learned potential PET-MAD (108 atoms): 732 s on 16 vCPUs (AMD EPYC).", "a search for a fragment's poses among spectators with the learned potential PET-MAD (136 atoms): 666 s on 16 vCPUs (Intel Xeon).", "r²SCAN+rVV10 single point on a slab in our DFT code, with a search for lower electronic states, 2 runs (128 to 136 atoms): 762 to 861 s each on 16 vCPUs (Intel Xeon).", "optB88-vdW single point on a slab in our DFT code, with a search for lower electronic states, 2 runs (128 to 136 atoms): 134 to 548 s each on 16 vCPUs (AMD EPYC, Intel Xeon).", "RPBE single point on a slab in our DFT code, with a search for lower electronic states, 2 runs (128 to 136 atoms): 91 to 225 s each on 16 vCPUs (AMD EPYC, Intel Xeon).", "rev-vdW-DF2 force constants of an adsorbate by finite differences in our DFT code, 2 runs (136 atoms): 1,250 to 2,278 s each on 16 vCPUs (AMD EPYC, Intel Xeon)."]}